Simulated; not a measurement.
{"series": "Scattering at the faces of CuAl2 (θ phase), with a thin quenched layer of SiO2", "what_changes": "the face", "about": "These values are gathered from the members' own records, and the series may have further members that aren't given here. A pair of members is compared in the methods that have both. The methods disagree on it if two put it in opposite orders, each by more than any stated margin, and it's otherwise too close to tell if one is within that margin. Signs are counted likewise. A percentage is null where the mean size is within the margin. Agreement between methods doesn't show that they're right.", "quantities": [{"quantity": "drift_lost", "methods_and_checks": ["Plane-wave PAW DFT in the DFT code gave the probabilities with which the face reflects each Bloch state at the Fermi level of a half-infinite crystal into each other one. Boltzmann's equation then gave what that costs a current along the face, with the crystal's own band velocities and one mean free path for all states. Nothing is fitted. Structures were relaxed in r²SCAN (with rVV10 under a sheet), in cells about 1 nm wide, but for steps and ordered layers. A learned potential first relaxed any defects and roughness, and annealed or melted any cover that was laid at random, which may have ordered. All methods share those structures. Faces and their endings were chosen by their geometry, and not by their energies. drift_lost is 0 for a face that keeps every electron's velocity along it, and 1 for a diffuse one, and it passes 1 where electrons are turned back. One minus it is the specularity that gives a thick film the same resistivity under Fuchs' boundary condition on this crystal's own Fermi surface. That isn't the one that the free-electron formula would fit, nor the share that keeps its wavevector. The added resistivity times the thickness is for one such face on a film that is much thicker than the mean free path, and doesn't depend on that path. Both are means over the current's directions in the face, unless one is named. A point defect's cross-section is the rise in drift_lost over the flat bare face's, times the area for each defect. The atoms are frozen. Left out are roughness on scales beyond the cell, any conduction by surface states or by a covering layer itself, collisions while an electron lingers at the face, and a thin film's own quantised bands. This method missed its lab check. The main method differed from 14 measured rises in resistivity of thin single-crystal films, of 6 elemental metals, by a factor of 1.8 on average (all too low), with a guessed roughness or cover and the other face diffuse. In the one magnet it was over fourfold too low. It differed from 12 measured effects of covering or roughening a face by a factor of 2.0 on average, and on differences between one metal's covers did hardly better than predicting none. Nearly all of those measurements are from one laboratory. No compound has a firm check. Earlier calculations of scattering at faces missed too. For adsorbates in eight small cells, a cutoff of 570 eV, a thicker slab and a denser self-consistent mesh each moved drift_lost by at most 1.5%, four times the summed k-points by at most 3% (but one bare face's by 7%), and a deeper and finer relaxation by at most 6%. Cells 1.5 times as wide moved it by at most 3% for four rough faces and by +13% for an oxidised one, and raised four lone adsorbates' cross-sections by 0 to 23%. A smearing of 0.2 eV can itself change a face's reflections. Quantum wave packets, in tight-binding models fitted to DFT, were run on wide unrelaxed films 4 to 10 nm thick, with a lifetime of 15 fs. Their rise over the bulk's resistivity was the following multiple of this model's for the same finite film: 1.07 to 1.4 for rough Cu(111) and Cu(100), 1.4 to 1.6 for rough Rh(111), 1.6 to 2.4 for rough Mo(100), 0.8 to 0.9 for flat Cu(111), 1.2 to 1.3 for flat Rh(111), and 1.6 to 1.9 for flat Mo(100). On flat Cu(100) they gave a rise of 2 to 4%, where this model gives under 0.5%."], "members": [{"member": "CuAl2(110), ending in Al that lies 1.35 Å above the next layer, of Al (cut 1)", "note": "Its two samples' drift_lost differs by 0.10.", "r²SCAN": 0.781, "PBEsol": 0.776, "LAK": 0.781}, {"member": "CuAl2(100), ending in Al that lies 1.09 Å above the next layer, of Al", "note": "In this cell the flat bare face is reconstructed, with its outermost atoms 0.49 Å rms off the crystal's period. It may differ in another cell or when warm.", "r²SCAN": 0.808, "PBEsol": 0.816, "LAK": 0.811}, {"member": "CuAl2(001), ending in Al", "note": "Its two samples' drift_lost differs by 0.08.", "r²SCAN": 0.781, "PBEsol": 0.774, "LAK": 0.779}], "agreement": {"margin": 0.02, "all methods": {"on_each_member's_sign": {"agree": 3, "disagree": 0}, "on_each_pair's_order": {"agree": 2, "disagree": 0, "too_close_to_tell": 1}}, "PBEsol against r²SCAN": {"on_each_member's_sign": {"agree": 3, "disagree": 0}, "on_each_pair's_order": {"agree": 2, "disagree": 0, "too_close_to_tell": 1}, "mean_difference": -0.00133, "mean_absolute_difference_as_percent_of_the_mean_size": 0.8, "mean_absolute_difference_in_changes_between_members_as_percent_of_their_mean_size": null}, "LAK against r²SCAN": {"on_each_member's_sign": {"agree": 3, "disagree": 0}, "on_each_pair's_order": {"agree": 2, "disagree": 0, "too_close_to_tell": 1}, "mean_difference": 0.000333, "mean_absolute_difference_as_percent_of_the_mean_size": 0.2, "mean_absolute_difference_in_changes_between_members_as_percent_of_their_mean_size": null}}}, {"quantity": "one face's added resistivity times the film's thickness, in µΩ cm nm", "methods_and_checks": ["Plane-wave PAW DFT in the DFT code gave the probabilities with which the face reflects each Bloch state at the Fermi level of a half-infinite crystal into each other one. Boltzmann's equation then gave what that costs a current along the face, with the crystal's own band velocities and one mean free path for all states. Nothing is fitted. Structures were relaxed in r²SCAN (with rVV10 under a sheet), in cells about 1 nm wide, but for steps and ordered layers. A learned potential first relaxed any defects and roughness, and annealed or melted any cover that was laid at random, which may have ordered. All methods share those structures. Faces and their endings were chosen by their geometry, and not by their energies. drift_lost is 0 for a face that keeps every electron's velocity along it, and 1 for a diffuse one, and it passes 1 where electrons are turned back. One minus it is the specularity that gives a thick film the same resistivity under Fuchs' boundary condition on this crystal's own Fermi surface. That isn't the one that the free-electron formula would fit, nor the share that keeps its wavevector. The added resistivity times the thickness is for one such face on a film that is much thicker than the mean free path, and doesn't depend on that path. Both are means over the current's directions in the face, unless one is named. A point defect's cross-section is the rise in drift_lost over the flat bare face's, times the area for each defect. The atoms are frozen. Left out are roughness on scales beyond the cell, any conduction by surface states or by a covering layer itself, collisions while an electron lingers at the face, and a thin film's own quantised bands. This method missed its lab check. The main method differed from 14 measured rises in resistivity of thin single-crystal films, of 6 elemental metals, by a factor of 1.8 on average (all too low), with a guessed roughness or cover and the other face diffuse. In the one magnet it was over fourfold too low. It differed from 12 measured effects of covering or roughening a face by a factor of 2.0 on average, and on differences between one metal's covers did hardly better than predicting none. Nearly all of those measurements are from one laboratory. No compound has a firm check. Earlier calculations of scattering at faces missed too. For adsorbates in eight small cells, a cutoff of 570 eV, a thicker slab and a denser self-consistent mesh each moved drift_lost by at most 1.5%, four times the summed k-points by at most 3% (but one bare face's by 7%), and a deeper and finer relaxation by at most 6%. Cells 1.5 times as wide moved it by at most 3% for four rough faces and by +13% for an oxidised one, and raised four lone adsorbates' cross-sections by 0 to 23%. A smearing of 0.2 eV can itself change a face's reflections. Quantum wave packets, in tight-binding models fitted to DFT, were run on wide unrelaxed films 4 to 10 nm thick, with a lifetime of 15 fs. Their rise over the bulk's resistivity was the following multiple of this model's for the same finite film: 1.07 to 1.4 for rough Cu(111) and Cu(100), 1.4 to 1.6 for rough Rh(111), 1.6 to 2.4 for rough Mo(100), 0.8 to 0.9 for flat Cu(111), 1.2 to 1.3 for flat Rh(111), and 1.6 to 1.9 for flat Mo(100). On flat Cu(100) they gave a rise of 2 to 4%, where this model gives under 0.5%."], "members": [{"member": "CuAl2(110), ending in Al that lies 1.35 Å above the next layer, of Al (cut 1)", "note": "Its two samples' drift_lost differs by 0.10.", "r²SCAN": 10.23, "PBEsol": 9.69, "LAK": 10.5}, {"member": "CuAl2(100), ending in Al that lies 1.09 Å above the next layer, of Al", "note": "In this cell the flat bare face is reconstructed, with its outermost atoms 0.49 Å rms off the crystal's period. It may differ in another cell or when warm.", "r²SCAN": 11.79, "PBEsol": 11.54, "LAK": 12.06}, {"member": "CuAl2(001), ending in Al", "note": "Its two samples' drift_lost differs by 0.08.", "r²SCAN": 15.53, "PBEsol": 14.69, "LAK": 15.76}], "agreement": {"margin": 0.3, "all methods": {"on_each_member's_sign": {"agree": 3, "disagree": 0}, "on_each_pair's_order": {"agree": 3, "disagree": 0}}, "PBEsol against r²SCAN": {"on_each_member's_sign": {"agree": 3, "disagree": 0}, "on_each_pair's_order": {"agree": 3, "disagree": 0}, "mean_difference": -0.543, "mean_absolute_difference_as_percent_of_the_mean_size": 4.3, "mean_absolute_difference_in_changes_between_members_as_percent_of_their_mean_size": 11.1}, "LAK against r²SCAN": {"on_each_member's_sign": {"agree": 3, "disagree": 0}, "on_each_pair's_order": {"agree": 3, "disagree": 0}, "mean_difference": 0.257, "mean_absolute_difference_as_percent_of_the_mean_size": 2.1, "mean_absolute_difference_in_changes_between_members_as_percent_of_their_mean_size": 0.8}}}]}